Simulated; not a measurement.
{"film": "amorphous Ga–Zn oxide (Ga:Zn = 1:2)", "defect": "an oxygen vacancy", "method": "Plane-wave PAW DFT in VASP 6.6.1, with the potentials In_d, Ga_d_GW, Zn, O and H, at 450 eV, in a periodic amorphous cell of about 72 metal atoms, made self-consistent at the one k-point (¼, ¼, ¼). Each run begins with a rough one in PBEsol, which in a charged cell gives a BRMIX warning, as it starts from neutral atoms. Every run is a single point at a structure that r²SCAN relaxed in our DFT code, in a cell that a learned potential had quenched. A defect's structure is a minimum from a search about one site. It needn't be the lowest there, nor its charge the stable one. The cell has one defect for about 100 O, and a uniform background cancels any charge. Its O are matched to the perfect film's by the least movement, which also names any vacant site, and a distance from the defect is from the nearest of that site and its H. The O K edge is the absorption of X-rays by one O's 1s electron, in the dipole approximation, as the mean of three polarisations. The cell is made self-consistent, without spin, with a whole 1s electron or half of one taken from that O and from the cell, in the meta-GGA r²SCAN or LAK. With that density held, the empty levels are found at four special k-points. A line's energy is its level, plus the cost in total energy of the whole hole in the same functional, plus one constant for each method, which puts crystalline ZnO's highest peak at 537.6 eV, the median of seven published spectra, which span 1.1 eV. Lines are Gaussians, 1 eV wide at half height, and there are no vibrations or excitations of a second electron. Everything is for 528 to 548 eV. The edge is where the cross-section first reaches 0.25 Mb, the mean energy is weighted by it, and a peak is a maximum that stands out by 3% of the highest. An initial-state shift is the depth of r²SCAN's 1s level with no hole, less the mean in the perfect cell. For that, the levels of the half of the atoms that lie furthest from the defect are aligned with the perfect cell's. The O is the hydroxyl's, or at a vacancy the one within 4 Å whose level the vacancy changes most, up or down. It's compared with the O at the same site of the perfect film. A film's spectrum would be the mean over all its O. In, Ga and Zn count as bonded to O within 2.65, 2.35 and 2.5 Å, and to H within 2.45, 2.2 and 2.25, and H to O within 1.3.", "film's_making": "The film is modelled by 7 cubic, periodic and stoichiometric cells of 156 atoms, with no surface and no hydrogen of their own. A learned potential cooled each from a melt, at 30 K/ps from 1,900 to 700 K, at no pressure. Most compositions were cooled more slowly, but those like this one then tend to crystallise. 1 more of this film's cells was dropped for beginning to crystallise. r²SCAN relaxed the cells to zero pressure, though a cube keeps a shear stress of about 1 GPa, and aged them: it put a vacancy (neutral, and +2) or a proton at each O, or a hydride beside each metal atom, relaxed, undid that and relaxed again, and kept any form that was over 0.04 eV lower with no O–O or metal–metal bond. A wider search can still find lower ones. A sputtered or ALD film isn't made so, and its structure may differ.", "known_errors": "At three sites in r²SCAN with a whole hole, a 3×3×3 mesh in place of the four k-points changed the cross-section by 1% on average, and moved the edge and peaks by at most 0.1 eV, though a faint peak can come or go. No larger cell was tried, and no second code has repeated a spectrum.", "lab_check": "Six measured peaks of crystalline β-Ga₂O₃, In₂O₃ and Mg(OH)₂ were compared with our nearest ones. On the scale that we had fixed beforehand, from the highest peaks of ZnO and MgO, r²SCAN's with a whole hole were 1.0 eV off on average, or 30% of the peaks' spacing, which misses our bar of 15%. That matched different peaks of MgO, so after seeing the spectra we set the scale here on ZnO alone. On it the miss is 0.5 eV (15%) with a whole hole in either functional, which is no fresh test. Half a hole does as well on the oxides, but gives no separate first peak in the hydroxide. The heights weren't checked, and we found no measured spectrum of a film like these or of a defect.", "series": "O K edges: oxygen vacancies in amorphous Ga–Zn oxide (Ga:Zn = 1:2)", "cell": {"name": "cell 2, site 134", "atoms_with_no_defect": "Ga24 Zn48 O84", "side_Å": 12.45, "film's_density_g/cm³": 5.14}, "charge": "0", "metals_about_the_vacant_site_in_the_perfect_film": "Zn4", "atoms_within_4_Å_of_the_defect_or_described_below,_by_their_numbers_in_this_cell,_xyz_in_Å": "the vacant site: 0.00 0.00 0.00; Zn 46: -0.87 1.03 -0.62; Zn 64: 0.56 -0.48 1.32; Zn 63: 0.24 -1.59 -0.89; O 137: 2.50 -0.65 0.95; O 103: -0.31 2.90 0.01; Ga 1: 2.83 -0.16 -0.81; Zn 24: 1.10 2.43 1.33; O 82: 2.17 1.38 -1.53; O 114: 0.86 0.96 2.73; O 105: -0.64 1.45 -2.61; O 136: -0.05 -2.13 2.38; O 127: -2.88 1.41 -0.43; O 78: 2.19 -1.58 -1.83; O 74: -0.58 -1.85 -2.64; O 111: -1.85 1.83 2.18; Zn 48: -1.48 -0.22 -3.15; O 134: 0.91 -3.37 -0.33; Zn 61: -3.36 0.73 1.34; Zn 66: -1.86 -2.70 1.76; Zn 35: 1.25 1.44 -3.23; Ga 7: -0.76 1.33 3.59; Zn 42: 1.22 -3.44 1.61", "O": "atom 82", "is": "the most changed O within 4 Å", "neighbours_(and_how_many_O_each_metal_has)": "Ga at 1.82 Å (4 O), Zn at 1.92 Å (4 O), Zn at 1.93 Å (4 O)", "from_the_defect_Å": 2.99, "in_the_perfect_film": "Ga at 1.87 Å (4 O), Zn at 1.98 Å (4 O), Zn at 2.00 Å (4 O), Zn at 2.09 Å (4 O)", "moved_from_there_Å": 0.07, "initial-state_shift_in_r²SCAN_eV": -0.78, "of_which_the_change_from_the_perfect_film_eV": -0.68, "absorption_in_the_perfect_film": {"cross-section_in_Mb_at_every_0.5_eV_from_528_eV": {"r²SCAN, whole hole": "0.00 0.00 0.00 0.00 0.00 0.00 0.01 0.03 0.09 0.21 0.41 0.66 0.83 0.84 0.81 0.92 1.02 1.10 1.31 1.39 1.20 0.98 0.80 0.62 0.45 0.36 0.33 0.34 0.35 0.36 0.33 0.31 0.31 0.31 0.29 0.31 0.31 0.29 0.29 0.32 0.34", "r²SCAN, half a hole": "0.00 0.00 0.00 0.00 0.00 0.01 0.02 0.06 0.12 0.22 0.37 0.54 0.66 0.67 0.72 0.81 0.86 1.11 1.51 1.60 1.49 1.45 1.28 0.91 0.63 0.53 0.51 0.50 0.50 0.45 0.40 0.39 0.39 0.37 0.38 0.38 0.34 0.33 0.35 0.38 0.37", "LAK, whole hole": "0.00 0.00 0.00 0.00 0.00 0.00 0.01 0.03 0.10 0.23 0.44 0.66 0.79 0.80 0.81 0.94 1.03 1.12 1.28 1.32 1.15 0.93 0.74 0.56 0.41 0.33 0.32 0.33 0.35 0.34 0.31 0.29 0.29 0.30 0.29 0.31 0.31 0.30 0.29 0.32 0.33"}, "peaks_in_eV_(and_Mb)": {"r²SCAN, whole hole": "534.3 (0.85), 537.4 (1.40)", "r²SCAN, half a hole": "537.3 (1.61)", "LAK, whole hole": "537.3 (1.34)"}, "edge_eV": {"r²SCAN, whole hole": 532.63, "r²SCAN, half a hole": 532.59, "LAK, whole hole": 532.56}, "mean_energy_eV": {"r²SCAN, whole hole": 538.52, "r²SCAN, half a hole": 538.95, "LAK, whole hole": 538.48}}, "absorption_with_the_defect": {"cross-section_in_Mb_at_every_0.5_eV_from_528_eV": {"r²SCAN, whole hole": "0.00 0.00 0.00 0.00 0.00 0.01 0.04 0.09 0.20 0.36 0.53 0.66 0.71 0.71 0.82 0.90 0.91 1.01 1.11 1.09 0.99 0.91 0.72 0.54 0.46 0.45 0.45 0.40 0.39 0.38 0.36 0.33 0.31 0.32 0.34 0.34 0.31 0.32 0.33 0.34 0.36", "r²SCAN, half a hole": "0.00 0.00 0.00 0.00 0.02 0.04 0.07 0.14 0.22 0.33 0.47 0.57 0.58 0.64 0.72 0.73 0.84 1.12 1.30 1.24 1.27 1.24 0.99 0.76 0.70 0.68 0.60 0.55 0.52 0.49 0.44 0.40 0.39 0.41 0.40 0.38 0.38 0.39 0.38 0.39 0.41", "LAK, whole hole": "0.00 0.00 0.00 0.00 0.00 0.02 0.04 0.10 0.22 0.38 0.53 0.65 0.68 0.70 0.83 0.92 0.92 0.98 1.07 1.06 0.97 0.85 0.65 0.49 0.43 0.43 0.44 0.40 0.38 0.37 0.34 0.32 0.31 0.33 0.35 0.33 0.31 0.31 0.32 0.33 0.35"}, "peaks_in_eV_(and_Mb)": {"r²SCAN, whole hole": "537.1 (1.12)", "r²SCAN, half a hole": "537.0 (1.30), 538.2 (1.29)", "LAK, whole hole": "537.2 (1.09), 545.0 (0.35)"}, "edge_eV": {"r²SCAN, whole hole": 532.17, "r²SCAN, half a hole": 532.13, "LAK, whole hole": 532.1}, "mean_energy_eV": {"r²SCAN, whole hole": 538.61, "r²SCAN, half a hole": 538.99, "LAK, whole hole": 538.56}}, "change_from_the_perfect_film_eV": {"edge": {"r²SCAN, whole hole": -0.45, "r²SCAN, half a hole": -0.47, "LAK, whole hole": -0.45}, "mean energy": {"r²SCAN, whole hole": 0.09, "r²SCAN, half a hole": 0.04, "LAK, whole hole": 0.08}}, "run_times": ["r²SCAN ground state, with core levels and field gradients, in VASP, 2 runs (155 to 156 atoms): 499 to 635 s each on 16 vCPUs (AMD EPYC, Intel Xeon).", "r²SCAN single point with a core hole, and its absorption at that density, in VASP, 2 runs (155 to 156 atoms): 1,274 to 1,732 s each on 16 vCPUs (AMD EPYC, Intel Xeon).", "r²SCAN single point with half a core hole, and its absorption at that density, in VASP, 2 runs (155 to 156 atoms): 974 to 1,457 s each on 16 vCPUs (AMD EPYC, Intel Xeon).", "LAK single point with a core hole, and its absorption at that density, in VASP, 2 runs (155 to 156 atoms): 1,530 to 1,792 s each on 16 vCPUs (AMD EPYC).", "LAK ground state, with core levels and field gradients, in VASP, 2 runs (155 to 156 atoms): 324 to 509 s each on 16 vCPUs (Intel Xeon)."]}